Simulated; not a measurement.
{"step": "TaCl5* + AlH3* → AlH3Cl* + TaCl4*", "face": "Al₃Ta(110)", "about": "Part of a network of reactions for the thermal atomic layer deposition of Al3Ta on itself. The slab was cut from the crystal at rev-vdW-DF2's lattice (a = 3.846, c = 8.550 Å), and is 8.1 Å thick, with its lowest 57% of atoms held and Al outermost. In rev-vdW-DF2 it had the lowest surface energy of 23 endings of 9 low-index faces that aren't polar, each in its smallest cell, at chemical potentials midway between those of the film's equilibria with its two neighbouring solids. In rev-vdW-DF2's tests of this slab with Cl, CO and an adatom, a finer k-mesh than the energies' moved an energy of adsorption by up to 0.01 eV (0.7%), a wider cell (where the site was the same) by 0.01 eV (0.6%), and more held layers by 0.04 eV (2.3%), where the percentages are of those energies' mean size.", "method": "Plane-wave PAW DFT in our DFT code. rev-vdW-DF2 made the structures and vibrations, from starts that learned potentials proposed, and r²SCAN+rVV10, optB88-vdW and RPBE are single points on those structures. optB88-vdW is close kin to rev-vdW-DF2, so their agreement shows little, and RPBE has no dispersion, so it binds large fragments too weakly. A star marks what is adsorbed. Each fragment is alone in its cell on a clean face, where a film that grows is crowded and rough. Energies are electronic, with no zero-point energy unless they say so. The slab is Al66Ta18, with its lowest 48 atoms held, in a cell of 1.40 nm² by 25 Å, with a dipole correction. Its k-mesh is 2×2 shifted for structures and 3×3 for energies, which are extrapolated from a Gaussian smearing of 0.2 eV. Each energy had a search for lower electronic states. rev-vdW-DF2's also tested for a magnet, and the other methods have spin only where it found one. Wavenumbers are with the slab held still, so by the reduced mass the stretch of a bond to one of its atoms is too low, by up to about half where that atom is much the lighter. Reactants and products are each at their lowest found, and apart, from runs that aren't among those timed here. For a metal complex that any cycle doses, a whole silane, H2, O2, O3 and N2O, that is only among the forms in which it lands from the gas. Atoms count as bonded within 1.22 times the sum of their covalent radii plus 0.1 Å, and hollows of different stacking aren't told apart.", "search": "The learned potential PET-MAD began 18 scans and 40 guesses with the bonds half made, and refined the lowest, which it also tried at 24 other places. Another learned potential climbed from 32 copies of the lowest tops. DFT tried 3 of the lowest paths, and a lower one may exist. Moves between sites and conformers are taken to be faster than the step. One calculator jumped between all these structures, which is the likely cause of any warning on its trajectory's energy.", "known_errors": ["Against 15 barriers of small molecules on Ru, Rh, Ir and NiAl, derived from measurements (three are those of functionals that match molecular beams, one of them RPBE), the mean absolute error was 0.41 eV (46% of the mean size) in rev-vdW-DF2, 0.50 (55%) in r²SCAN+rVV10, 0.35 (39%) in optB88-vdW and 0.16 (18%) in RPBE. On average rev-vdW-DF2 put the 7 from the gas 0.56 eV (77%) too low, the 5 splittings on the surface 0.29 eV (31%) too low and the 3 recombinations 0.28 eV (22%) too high. In rev-vdW-DF2, 29 differences between them of over 0.2 eV (0.87 on average) were 58% off, and 86% had the right sign. So rev-vdW-DF2 missed our pass mark (0.2 eV and 25%, with differences under 50% off and 85% right in sign). RPBE met it. Trends between faces are barely tested. No measured case had a halogen, a precursor or a large ligand, or was on Mo or a silicide.", "In all 26 whole reactions that were checked against tabulated enthalpies (of metal halides, carbonyls and RuO₄), all four methods put the way from the gaseous precursor to the film too far uphill, by a mean 1.6 to 1.9 eV a molecule (47% to 57% of the mean size). Their spread doesn't show this error, and how it's shared among the steps is unknown.", "A random 162 steps were searched again on PET-MAD alone, about three times as hard and from another seed. In rev-vdW-DF2 its top was over 0.1 eV lower (about 14% of a typical barrier) in 24, and that much higher in 11. Only 10 of the lower ones were converged saddles that lead to the products, and those were at most 0.5 eV lower.", "As a test of the program alone, VASP made r²SCAN+rVV10 single points on the same structures for 1099 steps of smaller fragments without spin. Its barriers differed from our DFT code's by a mean 0.004 eV (0.6% of their mean size), and by at most 0.03."], "outcome": "The top is a saddle that was converged on DFT's forces, with a negative curvature along its mode. DFT relaxations from its two sides gave the structures before and after it. Those could stop at 0.05 eV/Å, so either may be a shelf and no true minimum.", "top_above_the_reactants_eV": {"rev-vdW-DF2": 0.57, "r²SCAN+rVV10": 0.63, "optB88-vdW": 0.57, "RPBE": 0.65, "range": "0.08 eV, 13% of their mean size (0.06 eV without RPBE)"}, "reaction_energy_eV": {"rev-vdW-DF2": -0.92, "r²SCAN+rVV10": -0.85, "optB88-vdW": -0.86, "RPBE": -0.85, "range": "0.07 eV, 8% of their mean size (0.07 eV without RPBE)", "signs": "agree"}, "rates": {"about": "By transition-state theory, at kT/h over the highest in free energy of the top and the two sides, with no tunnelling, diffusion or count of equivalent paths. Where two fragments meet, a constant is per site, and is to be multiplied by both coverages. The adsorbate's atoms vibrate harmonically on a rigid slab, with imaginary modes and those under 50 cm⁻¹ raised to that, which understates the entropy of what is loosely bound.", "°C": [200, 300, 400], "forward": {"rev-vdW-DF2_zero_point_change_to_the_top_eV": -0.01, "rev-vdW-DF2_prefactor_over_the_top_at_300_°C_per_s": "4.4e+12", "log10_rate_constant_per_s": {"rev-vdW-DF2": [6.6, 7.7, 8.5], "r²SCAN+rVV10": [6.0, 7.2, 8.0], "optB88-vdW": [6.6, 7.7, 8.4], "RPBE": [5.8, 7.0, 7.8], "range": [0.8, 0.7, 0.7], "range_without_RPBE": [0.6, 0.5, 0.5]}}, "backward": {"rev-vdW-DF2_zero_point_change_to_the_top_eV": 0.02, "rev-vdW-DF2_prefactor_over_the_top_at_300_°C_per_s": "7.2e+12", "log10_rate_constant_per_s": {"rev-vdW-DF2": [-3.2, -0.4, 1.6], "r²SCAN+rVV10": [-3.2, -0.3, 1.6], "optB88-vdW": [-2.6, 0.1, 2.0], "RPBE": [-3.4, -0.5, 1.5], "range": [0.8, 0.6, 0.5], "range_without_RPBE": [0.6, 0.5, 0.4]}}}, "in_rev-vdW-DF2": {"apart": {"TaCl5*": "Ta to 4 Al and 1 Ta; Cl to 1 Al (×4)", "AlH3*": "Al to 2 Al and 1 Ta; H to 1 Al (×2)", "AlH3Cl*": "Al to 4 Al and 1 Ta; Cl to 1 Al; H to 1 Al (×3)", "TaCl4*": "Ta to 4 Al and 1 Ta; Cl to 1 Al (×4)"}, "along_the_path": {"before": {"eV_against_the_top_on_the_structures_mesh": -0.53, "parting_Ta1–Cl2_Å": 2.49, "forming_Cl2–Al7_Å": 3.5, "bonded": "Ta to 4 Al and 1 Ta; Cl to 1 Al (×4); Al to 2 Al and 1 Ta; H to 1 Al (×2)"}, "top": {"eV_against_the_top_on_the_structures_mesh": 0.0, "parting_Ta1–Cl2_Å": 3.27, "forming_Cl2–Al7_Å": 2.68, "bonded": "Ta to 4 Al and 1 Ta; Cl to 1 Al (×4); Al to 2 Al and 1 Ta; H to 1 Al (×2)"}, "after": {"eV_against_the_top_on_the_structures_mesh": -0.67, "parting_Ta1–Cl2_Å": 4.1, "forming_Cl2–Al7_Å": 2.36, "bonded": "Ta to 4 Al and 1 Ta; Cl to 1 Al (×5); Al to 3 Al and 1 Ta; H to 1 Al (×2)"}}, "at_the_top": {"bonds_to_the_slab_Å": {"Ta1–Ta(s)": [2.94], "Ta1–Al(s)": [3.02, 3.08, 3.17, 3.28], "Cl2–Al(s)": [2.28], "Cl3–Al(s)": [2.41], "Cl4–Al(s)": [2.27], "Cl5–Al(s)": [2.39], "Al7–Al(s)": [2.67, 2.68], "Al7–Ta(s)": [2.84], "H8–Al(s)": [1.67], "H9–Al(s)": [1.76]}, "own_bonds_Å": {"Ta1–Cl3": 2.48, "Ta1–Cl4": 2.56, "Ta1–Cl5": 2.43, "Ta1–Cl6": 2.35, "Cl2–Al7": 2.68, "Al7–H8": 1.86, "Al7–H9": 1.78, "Al7–H10": 1.59}, "bader_charge_e": -2.78, "bader_charges_e": {"Ta1": 1.46, "Cl2": -0.84, "Cl3": -0.73, "Cl4": -0.76, "Cl5": -0.69, "Cl6": -0.53, "Al7": 1.63}, "work_function_eV": {"clean": 4.01, "with_it": 4.96}, "d_band_centre_of_the_bonded_atoms_when_clean_eV": 0.47, "moment_of_the_cell_μB": 0.82, "largest_move_of_a_slab_atom_Å": 0.15, "wavenumbers_cm-1": "77i 36 42 56 65 90 104 120 124 146 164 172 175 191 215 244 250 267 271 285 326 388 454 612 714 1011 1170 1247 1536 1846", "structure_Å": "Ta1 0.00 0.00 1.83; Cl2 1.08 -3.06 2.17; Cl3 -1.91 -1.53 2.29; Cl4 1.82 1.73 2.30; Cl5 -1.48 1.83 2.42; Cl6 0.66 -0.52 4.03; Al7 3.02 -4.79 1.53; H8 4.10 -6.30 1.70; H9 1.77 -6.03 1.79; H10 3.76 -4.16 2.80; Ta(s) 0.20 -0.08 -1.11; Al(s) 1.61 -2.28 0.09; Al(s) -1.20 2.13 0.06; Al(s) -1.22 -2.22 0.08; Al(s) 1.61 2.10 0.07; Ta(s) 2.95 -4.36 -1.27; Al(s) 4.39 -6.57 0.07; Al(s) 1.52 -6.48 0.11"}}, "doubts": ["Some of these results are doubtful; see the notes after them."], "notes_on_the_results": {"doubts": ["TaCl4* had the program's warning on its electronic state: unconfirmed state."]}, "run_times": ["a search for a fragment's poses with the learned potential PET-MAD (90 atoms): 1,023 s on 16 vCPUs (Intel Xeon).", "a search for a step's saddles with the learned potential PET-MAD (94 atoms): 1,698 s on 16 vCPUs (AMD EPYC).", "rev-vdW-DF2 search for a saddle and its ends in our DFT code, with the learned potential PET-MAD choosing the steps, 2 runs (94 atoms): 869 to 1,327 s each on 16 vCPUs (AMD EPYC).", "rev-vdW-DF2 relaxation of a slab in our DFT code (84 atoms): 35 s on 16 vCPUs (AMD EPYC).", "rev-vdW-DF2 single point on a slab in our DFT code, with a search for lower electronic states, 3 runs (84 to 94 atoms): 18 to 240 s each on 16 vCPUs (AMD EPYC).", "r²SCAN+rVV10 single point on a slab in our DFT code, with a search for lower electronic states, 2 runs (84 to 94 atoms): 126 to 249 s each on 16 vCPUs (AMD EPYC).", "optB88-vdW single point on a slab in our DFT code, with a search for lower electronic states, 2 runs (84 to 94 atoms): 29 to 458 s each on 16 vCPUs (AMD EPYC, Intel Xeon).", "RPBE single point on a slab in our DFT code, with a search for lower electronic states, 2 runs (84 to 94 atoms): 28 to 194 s each on 16 vCPUs (AMD EPYC).", "searches for saddles and their ends with a learned potential, and not DFT (94 atoms): 9 s on one shared H100.", "rev-vdW-DF2 force constants of an adsorbate by finite differences in our DFT code, 2 runs (94 atoms): 1,400 to 2,021 s each on 16 vCPUs (Intel Xeon)."]}